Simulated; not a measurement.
{"subject": "A step of wet etching: the In–As bond of InCl₂(H₂O)–AsH₂, attacked in water by H₃PO₄, with 3 further water molecules", "context": "The cluster is a free molecule that stands for one site of InAs, with no lattice to hold it. A metal starts with at most four neighbours here, fewer than it has in many solids, and so may react far more easily than its film. Its levels include its uptake of water, which is taken to be fast, so they aren't like for like with a nonmetal's. It can take up only the case's own few waters, which it shares with any second metal, so it may still have too few. The etchant is met in hot phosphoric acid. Clusters and etchants are crossed systematically, so this needn't be a workable etch, and one step's rate isn't a film's etch rate.", "cluster_smiles": "[OH2]->[In:1]([Cl])([Cl])[AsH2:2]", "etchant_smiles": "[OH:3]P(O)(O)=O", "numbered_atoms": "1 is the centre, 2 leaves it, and 3 or an atom like it attacks. Protons on N, O, S and halogens are free to move, so the names are of the starting forms.", "total_charge": 0, "method": {"search": "A learned potential (OrbMol-v2), with a correction for the solvent that we fitted to DFT, searched at random for the complexes, intermediates and saddles, with protons passing directly or by way of the other molecules. It kept only paths on which the named etchant breaks the named bond, though a water may bind the centre too, and which leave the cluster's other bonds whole. So an attack by another of the molecules, on another bond or on a capping group may be faster. Most of that search ran on a quicker network that we taught to copy the potential, which then refined the lowest. A second search tried more of the waters on each metal, and other ways of sharing them and their protons, at the minima and saddles of the likelier paths, and a third did so again at those that then seemed to decide the barrier. DFT converged those that seemed clearly lower, and ωB97M-V chose among them. B3LYP-D4 binds each of a metal's ligands about 10 kJ/mol more weakly than ωB97M-V. That, and its liking for H₃O⁺, were then allowed for in choosing those forms, the paths and the side wells. All structures are closed shells, so no path by way of radicals, or of the solid's own electrons and holes, was searched.", "structures_and_vibrations": "B3LYP-D4 in PySCF, in a C-PCM continuum of water with SMD's radii (but at least 2 Å for metals), then converged the lowest candidates, followed each saddle downhill to both its ends by relaxations in short steps, and gave the vibrations, by differences of its forces. Its basis is def2-SVP on H to F, and def2-TZVP on heavier atoms without the main groups' f functions, with diffuse functions on N, chalcogens and halogens. Every structure, vibration and energy here is from DFT or beyond. ", "energies": "Final energies are single points by PySCF, in the def2-TZVPD basis with density fitting, in SMD's continuum of water at 25 °C, with SMD18's radii for Br and I and at least 2 Å for each metal. Elements past Kr have def2's scalar-relativistic core potentials, and there is no other relativity, no spin–orbit coupling and no counterpoise correction. The second continuum is C-PCM, with 1.2 times the van der Waals radii (1.32 Å for H, and at least 2.4 Å for metals) and no surface tensions. The values in a vacuum are on the same structures. There most ions with two or more negative charges don't bind their last electrons, which only the basis holds in. CCSD(T) is a composite estimate of its basis limit in a vacuum, with ωB97M-V's solvation energy added: Hartree–Fock in quadruple zeta, MP2's correlation extrapolated from triple and quadruple zeta (both by PySCF), and Psi4's DLPNO-CCSD(T) less its local MP2 in triple zeta, with its normal cut-offs, but for a tight one on pairs and looser ones on triples. The bases are jun-cc-pV(n+d)Z for H, B to F and Al to Cl, cc-pwCVnZ for the d block, and aug-cc-pwCVnZ less its highest diffuse shell for the heavier p block, with core potentials from Cu on. The d block's outer cores and the heavier p block's d shells are correlated, and other cores are frozen. On 14 small reactions of ours, the local approximation was 0.014 eV (0.6% of their mean size) from canonical CCSD(T) on average, and at most 0.04 eV (3%), and bound every complex a little too weakly.", "charges_and_bond_orders": "Charges, Wiberg's bond orders (both in intrinsic atomic orbitals) and frontier levels are ωB97M-V's in SMD. Atoms are numbered by their lines in that point's own structure, and angles are in degrees.", "free_energies": "A free energy adds to each method's energy the zero-point and thermal terms of a rigid rotor and harmonic oscillator, with Grimme's free-rotor entropy for soft modes, at 1 mol/L. Each state is the lowest arrangement that was found for it, with no symmetry number or entropy of conformers, so values are for one bond. Changes of conformer and of hydrogen bonds, the moves of protons away from an intermediate's centre or within the reactants' and products' complexes, and a metal's uptake of water are all taken to be fast.", "barriers_and_rates": "The barrier is the largest rise in free energy along the path, from the separate reactants, their complex, or any intermediate that is reached before that rise's top. B3LYP-D4, with estimated thermal terms, judges which minima off the path are so reached. But where such a minimum seemed deep enough to raise the barrier, and its way in lay within about 30 kJ/mol of that top, ωB97M-V at 25 °C settles it for all methods. Every method's barrier is along the path that is lowest by ωB97M-V, which needn't be its own lowest. Rates are Eyring's, with no tunnelling or recrossing. The continuum is that of pure water at 25 °C at every temperature, which is a rough stand-in for a hot or concentrated bath, and its own entropy is counted in the energy. Bringing molecules together costs a gas's entropy here, so a barrier from the separate reactants probably grows too fast with temperature, by roughly 15 kJ/mol in 100 K, and these rates give no reliable activation energy."}, "known_errors": "These calculations missed their check against measurements, in every method. On 31 measured rates of molecules in water, ωB97M-V's barriers are 13 kJ/mol (17%) off on average, which is over a hundredfold in rate. It orders 49 of 53 clearly different pairs of molecules' rates rightly, but its differences are about as far off as the measured ones are large. Against 19 etch rates of Si, Ge and their compounds, each taken as one site's barrier, it's 27 kJ/mol (30%) off, and orders only 16 of 21 clear pairs rightly, so it doesn't predict selectivities. Its 22 activation energies are 30 kJ/mol (51%) too low on average. No molecule tested an oxidation, fluoride's attack on Si, or any bond of Si or Ge but Si–O, and nothing tested HfO₂, ZrO₂, a low-k film or any III–V compound but AlN. For metals, ωB97M-V's barriers are 15 kJ/mol (29%) too low on average for eight exchanges on dissolved Al and Ga. Against nine etch rates of metals' oxides they are 44 (54%) too low, and order only 8 of 14 clear pairs rightly. In our own tests, three new searches in place of the one, with an earlier and less thorough way of following them up, moved 102 barriers by 4 kJ/mol (6%) on average, 13 of them by over 10, and by at most 26. Converging and vibrating the structures again in a triple-zeta basis on every atom moved 21 smaller cases' barriers by 1.2 kJ/mol (1.4%) on average, and by at most 4. The forces leave out the grid's response. Adding it, on a finer grid, moved 34 structures' free energies by 0.3 kJ/mol on average (0.4% of a typical barrier), and by at most 3.", "separate_reactants": {"about": "The zero of every level is the cluster alone at 1 mol/L, and the etchant together with its waters at 1 mol/L, each in the continuum. Its metal has taken up no more water there, so the other levels include any that it then binds.", "cluster": {"centre": "In2", "centre's_charge": 1.06, "centre's_neighbours": [{"atoms": "In2–As5", "group": "AsH₂, which leaves", "length_ang": 2.589, "bond_order": 0.97, "charge": -0.1}, {"atoms": "In2–O1", "group": "OH₂", "length_ang": 2.302, "bond_order": 0.25, "charge": -0.72, "hydrogen_bonds_accepted": 0, "angle_from_the_leaving_atom": 106}, {"atoms": "In2–Cl3", "group": "Cl", "length_ang": 2.446, "bond_order": 0.67, "charge": -0.55, "hydrogen_bonds_accepted": 0, "angle_from_the_leaving_atom": 126}, {"atoms": "In2–Cl4", "group": "Cl", "length_ang": 2.449, "bond_order": 0.67, "charge": -0.55, "hydrogen_bonds_accepted": 0, "angle_from_the_leaving_atom": 123}], "highest_filled_eV": -9.009, "lowest_empty_eV": 0.092}, "etchant_with_its_waters": {"molecules": "H₃PO₄ + 3 H₂O", "highest_filled_eV": -11.023, "imaginary_modes_counted_as_real_per_cm": ["14i"]}}, "mechanism": "binding first: the metal takes a new group, beside its waters or in place of one, and the bond breaks afterwards", "lowest_path_found": [{"point": "the reactants' complex", "molecules": "AsInH₄OCl₂ + H₃PO₄ + 3 H₂O", "free_energy_at_25_C_kJ_per_mol": {"ωB97M-V": 16.2, "PBE0-D3(BJ)": 7.3, "r²SCAN-D4": 8.3, "LC-ωPBE-D3(BJ)": 12.9, "ωB97M-V in C-PCM": 15.6}, "energy_without_thermal_terms_by_ωB97M-V_kJ_per_mol": -53.6, "centre": "In2", "centre's_charge": 1.03, "centre's_neighbours": [{"atoms": "In2–As5", "group": "AsH₂, which leaves", "length_ang": 2.588, "bond_order": 0.97, "charge": -0.09}, {"atoms": "In2–O1", "group": "OH₂", "length_ang": 2.252, "bond_order": 0.28, "charge": -0.72, "hydrogen_bonds_accepted": 1, "angle_from_the_leaving_atom": 112}, {"atoms": "In2–Cl3", "group": "Cl", "length_ang": 2.444, "bond_order": 0.69, "charge": -0.53, "hydrogen_bonds_accepted": 0, "angle_from_the_leaving_atom": 127}, {"atoms": "In2–Cl4", "group": "Cl", "length_ang": 2.485, "bond_order": 0.61, "charge": -0.53, "hydrogen_bonds_accepted": 1, "angle_from_the_leaving_atom": 118}]}, {"point": "saddle 1", "what": "Between the two ends of its descents, In2–O6 forms.", "unstable_mode_per_cm": "66i", "that_mode_mostly_changes": ["In2–O6"], "free_energy_at_25_C_kJ_per_mol": {"ωB97M-V": 26.2, "PBE0-D3(BJ)": 24.8, "r²SCAN-D4": 21.7, "LC-ωPBE-D3(BJ)": 26.5, "ωB97M-V in C-PCM": 18.6}, "energy_without_thermal_terms_by_ωB97M-V_kJ_per_mol": -44.5, "centre": "In2", "centre's_charge": 1.01, "centre's_neighbours": [{"atoms": "In2–As5", "group": "AsH₂, which leaves", "length_ang": 2.593, "bond_order": 0.96, "charge": -0.1}, {"atoms": "In2–O1", "group": "OH₂", "length_ang": 2.297, "bond_order": 0.25, "charge": -0.71, "hydrogen_bonds_accepted": 1, "angle_from_the_leaving_atom": 120}, {"atoms": "In2–Cl3", "group": "Cl", "length_ang": 2.491, "bond_order": 0.63, "charge": -0.57, "hydrogen_bonds_accepted": 0, "angle_from_the_leaving_atom": 116}, {"atoms": "In2–Cl4", "group": "Cl", "length_ang": 2.479, "bond_order": 0.62, "charge": -0.53, "hydrogen_bonds_accepted": 1, "angle_from_the_leaving_atom": 121}, {"atoms": "In2–O6", "group": "O(P)", "length_ang": 2.714, "bond_order": 0.13, "charge": -1.02, "hydrogen_bonds_accepted": 1, "angle_from_the_leaving_atom": 94}]}, {"point": "intermediate 1", "what": "an intermediate with the bond whole, and a new group other than water on the metal", "molecules": "AsInH₅PO₄Cl₂ + 4 H₂O", "free_energy_at_25_C_kJ_per_mol": {"ωB97M-V": -8.6, "PBE0-D3(BJ)": -19.3, "r²SCAN-D4": -17.2, "LC-ωPBE-D3(BJ)": -14.6, "ωB97M-V in C-PCM": -13.6}, "energy_without_thermal_terms_by_ωB97M-V_kJ_per_mol": -73.4, "centre": "In2", "centre's_charge": 1.01, "centre's_neighbours": [{"atoms": "In2–As5", "group": "AsH₂, which leaves", "length_ang": 2.588, "bond_order": 0.96, "charge": -0.1}, {"atoms": "In2–Cl3", "group": "Cl", "length_ang": 2.467, "bond_order": 0.64, "charge": -0.52, "hydrogen_bonds_accepted": 1, "angle_from_the_leaving_atom": 123}, {"atoms": "In2–Cl4", "group": "Cl", "length_ang": 2.48, "bond_order": 0.62, "charge": -0.53, "hydrogen_bonds_accepted": 1, "angle_from_the_leaving_atom": 122}, {"atoms": "In2–O6", "group": "O(P)", "length_ang": 2.176, "bond_order": 0.35, "charge": -1.0, "hydrogen_bonds_accepted": 0, "angle_from_the_leaving_atom": 114}]}, {"point": "saddle 2", "what": "Between the two ends of its descents, H19 moves from O10 to O11 and H21 moves from O11 to As5.", "unstable_mode_per_cm": "1130i", "that_mode_mostly_changes": ["O11–H21", "As5–H21"], "free_energy_at_25_C_kJ_per_mol": {"ωB97M-V": 59.4, "PBE0-D3(BJ)": 58.2, "r²SCAN-D4": 44.6, "LC-ωPBE-D3(BJ)": 45.0, "ωB97M-V in C-PCM": 51.6}, "energy_without_thermal_terms_by_ωB97M-V_kJ_per_mol": -0.7, "centre": "In2", "centre's_charge": 1.13, "centre's_neighbours": [{"atoms": "In2–As5", "group": "AsH₃, which leaves", "length_ang": 2.638, "bond_order": 0.72, "charge": 0.03}, {"atoms": "In2–O1", "group": "OH₂", "length_ang": 2.375, "bond_order": 0.21, "charge": -0.73, "hydrogen_bonds_accepted": 0, "angle_from_the_leaving_atom": 92}, {"atoms": "In2–Cl3", "group": "Cl", "length_ang": 2.495, "bond_order": 0.62, "charge": -0.57, "hydrogen_bonds_accepted": 0, "angle_from_the_leaving_atom": 107}, {"atoms": "In2–Cl4", "group": "Cl", "length_ang": 2.564, "bond_order": 0.53, "charge": -0.57, "hydrogen_bonds_accepted": 1, "angle_from_the_leaving_atom": 101}, {"atoms": "In2–O9", "group": "O(P)", "length_ang": 2.228, "bond_order": 0.31, "charge": -1.03, "hydrogen_bonds_accepted": 0, "angle_from_the_leaving_atom": 89}, {"atoms": "In2–O13", "group": "OH₂", "length_ang": 2.303, "bond_order": 0.26, "charge": -0.73, "hydrogen_bonds_accepted": 0, "angle_from_the_leaving_atom": 164}], "other_changing_bonds": [{"atoms": "As5–H21", "length_ang": 1.737, "bond_order": 0.58}, {"atoms": "O11–H21", "length_ang": 1.298, "bond_order": 0.34}]}, {"point": "intermediate 2", "what": "an intermediate with the bond whole, and a new group other than water on the metal", "molecules": "AsInH₉PO₆Cl₂ + 2 H₂O", "free_energy_at_25_C_kJ_per_mol": {"ωB97M-V": 2.2, "PBE0-D3(BJ)": 15.9, "r²SCAN-D4": 2.9, "LC-ωPBE-D3(BJ)": -12.0, "ωB97M-V in C-PCM": 4.2}, "energy_without_thermal_terms_by_ωB97M-V_kJ_per_mol": -62.7, "centre": "In2", "centre's_charge": 1.19, "centre's_neighbours": [{"atoms": "In2–As5", "group": "AsH₃, which leaves", "length_ang": 2.731, "bond_order": 0.55, "charge": 0.32}, {"atoms": "In2–O1", "group": "OH₂", "length_ang": 2.316, "bond_order": 0.24, "charge": -0.72, "hydrogen_bonds_accepted": 0, "angle_from_the_leaving_atom": 170}, {"atoms": "In2–Cl3", "group": "Cl", "length_ang": 2.469, "bond_order": 0.65, "charge": -0.56, "hydrogen_bonds_accepted": 0, "angle_from_the_leaving_atom": 98}, {"atoms": "In2–Cl4", "group": "Cl", "length_ang": 2.51, "bond_order": 0.58, "charge": -0.55, "hydrogen_bonds_accepted": 1, "angle_from_the_leaving_atom": 96}, {"atoms": "In2–O10", "group": "O(P)", "length_ang": 2.169, "bond_order": 0.36, "charge": -1.03, "hydrogen_bonds_accepted": 0, "angle_from_the_leaving_atom": 97}, {"atoms": "In2–O12", "group": "OH₂", "length_ang": 2.331, "bond_order": 0.24, "charge": -0.74, "hydrogen_bonds_accepted": 0, "angle_from_the_leaving_atom": 88}]}, {"point": "saddle 3", "what": "Between the two ends of its descents, In2–As5 breaks.", "unstable_mode_per_cm": "62i", "that_mode_mostly_changes": ["In2–As5"], "free_energy_at_25_C_kJ_per_mol": {"ωB97M-V": 23.9, "PBE0-D3(BJ)": 37.8, "r²SCAN-D4": 24.1, "LC-ωPBE-D3(BJ)": 16.1, "ωB97M-V in C-PCM": 25.1}, "energy_without_thermal_terms_by_ωB97M-V_kJ_per_mol": -36.3, "centre": "In2", "centre's_charge": 1.31, "centre's_neighbours": [{"atoms": "In2–As5", "group": "AsH₃, which leaves", "length_ang": 3.699, "bond_order": 0.1, "charge": 0.14}, {"atoms": "In2–O1", "group": "OH₂", "length_ang": 2.244, "bond_order": 0.3, "charge": -0.74, "hydrogen_bonds_accepted": 0, "angle_from_the_leaving_atom": 82}, {"atoms": "In2–Cl3", "group": "Cl", "length_ang": 2.41, "bond_order": 0.72, "charge": -0.52, "hydrogen_bonds_accepted": 0, "angle_from_the_leaving_atom": 168}, {"atoms": "In2–Cl4", "group": "Cl", "length_ang": 2.426, "bond_order": 0.7, "charge": -0.52, "hydrogen_bonds_accepted": 0, "angle_from_the_leaving_atom": 80}, {"atoms": "In2–O10", "group": "O(P)", "length_ang": 2.147, "bond_order": 0.38, "charge": -1.0, "hydrogen_bonds_accepted": 1, "angle_from_the_leaving_atom": 74}, {"atoms": "In2–O12", "group": "OH₂", "length_ang": 2.249, "bond_order": 0.29, "charge": -0.72, "hydrogen_bonds_accepted": 0, "angle_from_the_leaving_atom": 68}]}, {"point": "the products' complex", "molecules": "InH₈PO₇Cl₂ + AsH₃ + H₂O", "free_energy_at_25_C_kJ_per_mol": {"ωB97M-V": 0.3, "PBE0-D3(BJ)": 22.7, "r²SCAN-D4": 3.8, "LC-ωPBE-D3(BJ)": -4.7, "ωB97M-V in C-PCM": -4.3}, "energy_without_thermal_terms_by_ωB97M-V_kJ_per_mol": -63.2, "centre": "In2", "centre's_charge": 1.32, "centre's_neighbours": [{"atoms": "In2–As5", "group": "AsH₃, which leaves", "length_ang": 4.631, "bond_order": 0, "charge": 0.13}, {"atoms": "In2–O1", "group": "OH₂", "length_ang": 2.284, "bond_order": 0.26, "charge": -0.71, "hydrogen_bonds_accepted": 0}, {"atoms": "In2–Cl3", "group": "Cl", "length_ang": 2.457, "bond_order": 0.66, "charge": -0.56, "hydrogen_bonds_accepted": 0}, {"atoms": "In2–Cl4", "group": "Cl", "length_ang": 2.454, "bond_order": 0.66, "charge": -0.55, "hydrogen_bonds_accepted": 0}, {"atoms": "In2–O10", "group": "O(P)", "length_ang": 2.151, "bond_order": 0.36, "charge": -1.02, "hydrogen_bonds_accepted": 0}, {"atoms": "In2–O11", "group": "OH₂", "length_ang": 2.284, "bond_order": 0.26, "charge": -0.73, "hydrogen_bonds_accepted": 0}, {"atoms": "In2–O12", "group": "OH₂", "length_ang": 2.277, "bond_order": 0.28, "charge": -0.74, "hydrogen_bonds_accepted": 0}]}], "barrier": {"at_25_C_kJ_per_mol": {"ωB97M-V": 68.0, "PBE0-D3(BJ)": 77.5, "r²SCAN-D4": 61.7, "LC-ωPBE-D3(BJ)": 59.5, "ωB97M-V in C-PCM": 65.2}, "range_over_the_methods_kJ_per_mol": 18.0, "that_range_as_percent_of_ωB97M-V's_barrier": 26, "by_ωB97M-V_it_runs": "from intermediate 1 to saddle 2", "its_parts_by_ωB97M-V_kJ_per_mol": {"energy_in_a_vacuum": 118.7, "the_continuum": -46.0, "zero_point_energy": -7.3, "thermal_enthalpy": -1.2, "minus_T_times_entropy": 3.9}, "the_same_rise_by_the_structures'_B3LYP-D4_kJ_per_mol": 78.4}, "rates": [{"celsius": 25, "barrier_by_ωB97M-V_kJ_per_mol": 68.0, "log10_of_the_rate_per_second_with_1_mol_per_L_of_etchant": {"ωB97M-V": 0.9, "PBE0-D3(BJ)": -0.8, "r²SCAN-D4": 2.0, "LC-ωPBE-D3(BJ)": 2.4, "ωB97M-V in C-PCM": 1.4}}, {"celsius": 80, "barrier_by_ωB97M-V_kJ_per_mol": 71.1, "log10_of_the_rate_per_second_with_1_mol_per_L_of_etchant": {"ωB97M-V": 2.4, "PBE0-D3(BJ)": 1.4, "r²SCAN-D4": 3.7, "LC-ωPBE-D3(BJ)": 4.0, "ωB97M-V in C-PCM": 3.2}}, {"celsius": 160, "barrier_by_ωB97M-V_kJ_per_mol": 87.8, "log10_of_the_rate_per_second_with_1_mol_per_L_of_etchant": {"ωB97M-V": 2.4, "PBE0-D3(BJ)": 2.5, "r²SCAN-D4": 4.2, "LC-ωPBE-D3(BJ)": 4.1, "ωB97M-V in C-PCM": 3.3}}], "net_reaction": {"about": "That bond's reaction with the neutral reagent, between separate molecules in the continuum with no explicit water, each at 1 mol/L but for water, which is pure. Against eight measured equilibria, ωB97M-V's net reactions are 28 kJ/mol (109%) too favourable for the four in which HF replaces a borate's OH, and 6 (47%) off on average for the rest.", "smiles": "O=P(O)(O)O + [OH2]->[In]([Cl])([Cl])[AsH2] >> O=P(O)(O)[O][In](<-[OH2])([Cl])[Cl] + [AsH3]", "free_energy_at_25_C_kJ_per_mol": {"ωB97M-V": 10.5, "PBE0-D3(BJ)": 19.6, "r²SCAN-D4": 11.9, "LC-ωPBE-D3(BJ)": 1.4, "CCSD(T)": 8.5, "ωB97M-V in C-PCM": 9.7}, "energy_without_thermal_terms_by_ωB97M-V_kJ_per_mol": 6.5}, "other_saddles_or_held_points": {"about": "These are the structures' own B3LYP-D4 energies, with no thermal terms, above the reactants' complex. None is on the paths above.", "list": [{"between": ["an intermediate with the bond whole, and no new group other than water on the metal", "an intermediate with the bond whole, and a new group other than water on the metal"], "is_a_saddle": true, "energy_kJ_per_mol": 33.4, "changing_bonds_ang": ["In–O 2.84"]}, {"between": ["intermediate 2", "an intermediate with the bond whole, and no new group other than water on the metal"], "is_a_saddle": false, "energy_kJ_per_mol": 35.8, "changing_bonds_ang": ["In–O 3.68"]}, {"between": ["the reactants' complex", "an intermediate with the bond whole, and no new group other than water on the metal"], "is_a_saddle": true, "energy_kJ_per_mol": 62.5, "changing_bonds_ang": ["As–H 1.69", "O–H 1.35"]}, {"between": ["the reactants' complex", "intermediate 2"], "is_a_saddle": true, "energy_kJ_per_mol": 72.1, "changing_bonds_ang": ["In–O 2.27", "As–H 1.69", "O–H 1.36"]}, {"between": ["the reactants' complex", "an intermediate with the bond whole, and a new group other than water on the metal"], "is_a_saddle": true, "energy_kJ_per_mol": 75.8, "changing_bonds_ang": ["In–O 2.79", "As–H 1.68", "O–H 1.56", "O–H 1.35"]}]}, "starts_in_the_search": 9466, "series": ["InCl₂(H₂O) bound to an element of group V, in which what changes is the group that leaves", "InCl₂(H₂O)–AsH₂ with each etchant"], "structures_ang": {"the separate cluster": ["O -0.524 0.337 1.887", "In -0.315 -0.318 -0.310", "Cl -2.644 0.246 -0.800", "Cl -0.391 -2.733 0.087", "As 1.775 0.906 -1.223", "H 0.308 0.276 2.389", "H -1.181 -0.153 2.412", "H 0.927 1.670 -2.238", "H 2.046 -0.232 -2.205"], "the reactants' complex": ["O -2.111 -1.051 -0.345", "In -2.461 1.170 -0.205", "Cl -4.898 1.014 -0.300", "Cl -2.066 1.367 2.240", "As -0.934 2.507 -1.810", "O 0.161 -1.600 0.740", "P 1.360 -1.229 -0.073", "O 2.712 -1.628 0.611", "O 1.453 -1.935 -1.461", "O 1.402 0.312 -0.399", "O 1.100 1.711 1.800", "O 3.001 -0.143 2.726", "O -0.779 -1.729 -2.755", "H -0.754 -0.955 -3.341", "H -1.256 -1.314 0.138", "H -2.145 3.058 -2.562", "H -0.819 1.305 -2.744", "H -2.825 -1.611 0.002", "H 1.318 2.656 1.767", "H -1.396 -1.478 -2.033", "H 0.151 1.665 2.045", "H 2.879 -1.111 1.474", "H 2.720 -0.575 3.547", "H 2.327 0.553 2.554", "H 0.595 -1.872 -2.015", "H 1.266 0.911 0.400"], "saddle 1": ["O -2.385 -1.407 -0.408", "In -2.123 0.854 -0.099", "Cl -4.604 1.043 -0.208", "Cl -1.866 1.278 2.330", "As -0.803 2.243 -1.847", "O -0.049 -0.810 0.446", "P 1.296 -0.786 -0.202", "O 2.385 -1.586 0.599", "O 1.359 -1.424 -1.620", "O 1.832 0.687 -0.372", "O 1.306 1.873 1.935", "O 2.881 -0.280 2.801", "O -0.885 -1.787 -2.830", "H -1.055 -1.051 -3.441", "H -1.554 -1.691 0.043", "H -2.064 2.434 -2.690", "H -0.399 0.992 -2.617", "H -3.136 -1.848 0.025", "H 1.506 2.808 2.103", "H -1.576 -1.703 -2.142", "H 0.348 1.766 2.116", "H 2.612 -1.152 1.492", "H 2.516 -0.693 3.599", "H 2.339 0.529 2.655", "H 0.463 -1.540 -2.108", "H 1.656 1.252 0.441"], "intermediate 1": ["O -2.422 -2.803 -1.260", "In -2.004 0.631 0.235", "Cl -1.712 2.166 2.145", "Cl -3.777 -0.901 1.046", "As -1.902 1.422 -2.227", "O -0.349 -0.655 0.822", "P 0.598 -1.538 0.043", "O 1.819 -1.953 0.912", "O -0.012 -2.905 -0.377", "O 1.074 -0.847 -1.273", "O 1.490 2.193 1.510", "O 1.571 1.643 -1.166", "O 2.959 -0.040 2.144", "H 3.854 0.126 1.809", "H -2.461 -2.230 -2.044", "H -3.368 1.848 -2.203", "H -2.240 0.015 -2.715", "H -2.946 -2.327 -0.583", "H 0.555 2.202 1.802", "H -0.967 -2.867 -0.753", "H 1.857 3.044 1.796", "H 2.304 -1.180 1.402", "H 1.533 1.912 -0.214", "H 0.817 2.088 -1.587", "H 2.449 0.787 1.953", "H 1.278 0.168 -1.220"], "saddle 2": ["O -2.353 1.587 -0.435", "In -0.121 1.158 -1.125", "Cl -0.321 3.164 -2.596", "Cl 2.427 0.888 -1.213", "As -0.883 -0.929 -2.546", "O 1.028 -0.976 2.668", "P 0.406 -1.324 1.247", "O 1.634 -1.693 0.289", "O -0.280 -0.080 0.721", "O -0.419 -2.565 1.391", "O -1.497 -3.365 -0.852", "O 1.756 1.621 2.616", "O 0.227 2.673 0.574", "H 1.631 2.099 3.453", "H -0.984 -4.122 -1.183", "H 0.162 -1.165 -3.607", "H -2.023 -0.486 -3.430", "H 1.336 -0.028 2.724", "H -1.078 -3.100 0.035", "H -2.606 0.921 0.228", "H -1.246 -2.368 -1.645", "H 2.047 -0.911 -0.154", "H 0.788 2.313 1.308", "H 0.659 3.491 0.282", "H -2.990 1.478 -1.160", "H 2.700 1.719 2.410"], "intermediate 2": ["O -2.111 -1.056 2.266", "In -0.242 0.243 1.841", "Cl -0.237 0.689 4.270", "Cl -1.646 2.167 1.051", "As 2.170 1.377 1.245", "O 1.419 -2.360 -0.345", "P 0.492 -1.381 -0.990", "O -0.286 -2.082 -2.179", "O 1.341 -0.202 -1.645", "O -0.547 -0.749 -0.063", "O -0.404 1.817 -1.954", "O 0.884 -1.756 2.255", "O -1.665 -0.206 -3.428", "H -2.801 -0.639 2.810", "H -2.551 -1.323 1.440", "H 2.792 2.182 2.351", "H 3.287 0.440 0.890", "H 1.680 -1.637 2.797", "H -0.866 -1.434 -2.693", "H -0.796 2.002 -1.074", "H -0.170 2.681 -2.326", "H 0.792 0.617 -1.800", "H 1.200 -2.101 1.375", "H 2.211 2.354 0.106", "H -2.617 -0.232 -3.247", "H -1.332 0.591 -2.955"], "saddle 3": ["O 0.077 -2.937 0.858", "In 0.128 -0.946 1.893", "Cl 2.099 -0.908 3.280", "Cl -1.719 -1.687 3.280", "As -2.689 -0.273 -0.408", "O 0.315 -0.001 -2.348", "P 1.231 -0.769 -1.337", "O 2.690 -0.310 -1.807", "O 1.045 -2.248 -1.463", "O 1.023 -0.222 0.081", "O 1.128 2.461 0.574", "O -0.638 1.158 2.096", "O -0.443 2.382 -1.699", "H 0.477 -2.837 -0.062", "H 0.589 -3.620 1.322", "H -2.276 -1.586 -1.056", "H -4.140 -0.703 -0.226", "H -1.464 1.200 1.575", "H 3.417 -0.716 -1.304", "H 1.445 1.555 0.363", "H 1.901 2.980 0.845", "H 0.089 2.596 -0.898", "H -0.014 1.791 1.644", "H -2.950 0.418 -1.739", "H 0.032 0.948 -2.092", "H -1.352 2.274 -1.374"], "the products' complex": ["O -1.661 -1.571 0.918", "In 0.108 -0.600 1.987", "Cl 1.447 -2.653 2.153", "Cl -0.991 -0.658 4.180", "As -0.733 -1.831 -2.397", "O 2.586 0.018 -1.779", "P 1.745 0.776 -0.650", "O 0.902 1.865 -1.437", "O 2.733 1.414 0.275", "O 0.775 -0.210 -0.021", "O -1.045 1.338 1.625", "O 1.816 0.737 2.679", "O -1.698 1.506 -1.004", "H -1.501 -1.680 -0.047", "H -1.910 -2.452 1.245", "H -0.263 -0.569 -3.104", "H 0.647 -2.471 -2.393", "H 1.515 1.519 3.171", "H -0.088 1.765 -1.334", "H -1.359 1.425 0.687", "H -2.338 2.159 -1.331", "H -1.832 1.438 2.184", "H 2.266 1.087 1.854", "H -1.177 -2.522 -3.680", "H 2.036 -0.482 -2.409", "H -1.979 0.649 -1.369"]}, "run_times": ["search by a learned potential (OrbMol-v2) plus a model of solvation (26 atoms): 941 s on 32 vCPUs (AMD EPYC).", "convergence of saddles, with the descents to their ends, by B3LYP-D4 in C-PCM water, in PySCF, 16 runs (26 atoms): 608 to 1,908 s each on 16 vCPUs (AMD EPYC, Intel Xeon).", "relaxation of the lowest candidates by B3LYP-D4 in C-PCM water, in PySCF, 8 runs (26 atoms): 230 to 1,024 s each on 16 vCPUs (AMD EPYC, Intel Xeon).", "search by a learned potential (OrbMol-v2) plus a model of solvation, 5 runs (13 to 26 atoms): 125 to 2,102 s each on 16 vCPUs (AMD EPYC, Intel Xeon).", "vibrations by B3LYP-D4 in C-PCM water, in PySCF, 11 runs (26 atoms): 628 to 1,162 s each on 32 vCPUs (AMD EPYC, Intel Xeon).", "def2-TZVPD single points in PySCF, in four functionals in SMD water, and in ωB97M-V also in C-PCM and a vacuum, 18 runs (26 atoms): 635 to 1,124 s each on 8 vCPUs (AMD EPYC, Intel Xeon).", "search by a learned potential (OrbMol-v2) plus a model of solvation, 3 runs (4 to 9 atoms): 15 to 188 s each on 4 vCPUs (AMD EPYC).", "relaxation of the lowest candidates by B3LYP-D4 in C-PCM water, in PySCF, 5 runs (4 to 17 atoms): 17 to 276 s each on 4 vCPUs (AMD EPYC, Intel Xeon).", "vibrations by B3LYP-D4 in C-PCM water, in PySCF, 3 runs (4 to 9 atoms): 12 to 259 s each on 4 vCPUs (AMD EPYC).", "vibrations by B3LYP-D4 in C-PCM water, in PySCF, 3 runs (13 to 17 atoms): 212 to 220 s each on 16 vCPUs (AMD EPYC).", "def2-TZVPD single points in PySCF, in four functionals in SMD water, and in ωB97M-V also in C-PCM and a vacuum, 6 runs (4 to 17 atoms): 29 to 321 s each on 4 vCPUs (AMD EPYC, Intel Xeon).", "relaxation of the lowest candidates by B3LYP-D4 in C-PCM water, in PySCF (13 atoms): 260 s on 8 vCPUs (AMD EPYC)."]}